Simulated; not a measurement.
{"material": "amorphous Si₆₇Al₂₈Sr₅ oxynitride with 56% N", "family": "silicate glasses and oxynitrides", "design": {"base": "Si", "second": "Al", "second_percent": 28, "third": "Sr", "third_percent": 5, "fourth": null, "fourth_percent": 0, "nitrogen": 56}, "nominal_atomic_percent": {"Al": 11.6, "N": 32.8, "O": 25.77, "Si": 27.75, "Sr": 2.07}, "method": "One cell of this glass, which learned potentials quenched from the melt and DFT then relaxed. One cell's values scatter about the glass's. Springs kept the hot anions from pairing. So fast a quench leaves more disorder than a real glass has, and the composition may really crystallise or unmix. VASP then calculated the cells in r²SCAN+rVV10 at one k-point, without spin. A cell counts as relaxed if no force is over 0.15 eV/Å. A learned potential proposes how the ions follow a strain or a field, and directions in which it slides are pinned. That can leave one cell's modulus a fifth too high. The moduli are Voigt's averages, an upper bound. Neighbours are counted within 1.32 times the cation's usual distance to its three nearest anions, and their means are over the cations. The mean bond length averages each kind of bond's median. The formation energy is from the elements' crystals and molecules, whose runs had their own cutoff and k-meshes, with no correction. The electrons' responses are plain r²SCAN's. The spectrum is of independent electrons on a finer mesh, with the empty bands raised by HSE06's shift. Tauc's line is fitted where α is 30,000 to 200,000 per cm, and no gap is given where it ends well below the cells' lowest transitions. The index is at 633 nm, from ε∞ in a finite field, with that spectrum's dispersion.", "check_against_measurements": {"summary": "Against measurements on dense films and bulk glasses of oxides and oxynitrides, this method's mean error, and its root-mean-square error in a change, were: density 1% low and 5% (45 cases); Young's modulus 18% low and 21% (29 cases); index 1% high and 3% (34 cases); dielectric constant κ 3% low and 37% (76 cases); Tauc gap 13% low and 23% (31 cases, and 1 with no value). Over amorphous materials of all sorts, they were 1% high and 2% for 50 bond lengths, and 1% high and 13% for 53 coordination numbers. No formation energy or thermal conductivity was compared.", "properties": {"density": {"bar": "met", "least_change_taken_as_resolved": "12%"}, "Young's modulus": {"bar": "missed, with an error in a change of 21% (23% among films), against a bar of 11% and 64% for predicting no change", "least_change_taken_as_resolved": "26%"}, "refractive index": {"bar": "missed, with an error in a change of 4.1% among films, against a bar of 3.5% and 19% for predicting no change", "least_change_taken_as_resolved": "7%"}, "dielectric constant κ": {"bar": "missed, with an error in a change of 37% (45% among films), against a bar of 15% and 90% for predicting no change", "least_change_taken_as_resolved": "57%"}, "Tauc gap": {"bar": "missed, with an error in a change of 23%, against a bar of 9% and 39% for predicting no change", "least_change_taken_as_resolved": "26%"}, "mean bond length": {"bar": "missed, with an error in a change of 2.7% among films, against a bar of 2% and 22% for predicting no change", "least_change_taken_as_resolved": "4%"}, "mean coordination number": {"bar": "missed, with an error in a change of 13% (15% among films), against a bar of 10% and 69% for predicting no change", "least_change_taken_as_resolved": "17%"}}}, "atoms_in_the_cell": {"Al": 12, "N": 34, "O": 27, "Si": 29, "Sr": 2}, "density_g_per_cm3": 2.896, "youngs_modulus_gpa": 143.519, "mean_coordination": 4.209, "mean_bond_length_angstrom": 1.852, "formation_energy_ev_per_atom": -1.901, "bulk_modulus_gpa": 107.298, "shear_modulus_gpa": 56.191, "failures": [], "structure_from_the_learned_potential": {"cubic_cell_side_angstrom": 10.84, "positions_angstrom": {"Al": [[6.069, 8.698, 8.638], [5.552, 3.442, 6.097], [2.549, 6.803, 7.131], [9.534, 10.679, 5.036], [1.283, 4.369, 3.006], [7.952, 7.056, 6.674], [10.164, 10.381, 2.391], [6.924, 9.944, 0.585], [9.914, 3.631, 9.153], [4.209, 9.572, 6.251], [0.224, 5.756, 5.387], [3.861, 4.126, 0.834]], "N": [[9.412, 5.699, 6.383], [7.646, 10.62, 5.148], [7.277, 6.256, 8.317], [1.481, 4.634, 4.789], [3.054, 9.632, 9.563], [2.739, 6.714, 9.048], [6.672, 8.156, 1.198], [9.835, 5.525, 9.173], [9.604, 3.156, 5.393], [10.566, 3.359, 2.708], [7.38, 5.806, 0.124], [3.407, 1.453, 8.16], [1.572, 2.235, 6.094], [10.133, 1.142, 0.901], [3.023, 7.874, 1.014], [5.067, 1.225, 9.818], [1.031, 10.053, 1.602], [8.94, 7.801, 10.355], [2.498, 4.955, 1.82], [5.122, 7.665, 9.835], [4.029, 6.672, 3.566], [5.488, 3.589, 7.943], [0.794, 0.492, 9.808], [3.198, 8.075, 6.06], [3.503, 3.862, 9.839], [6.898, 4.794, 5.98], [2.844, 4.878, 7.161], [7.966, 7.734, 4.918], [4.899, 5.753, 1.135], [9.996, 9.348, 3.908], [4.488, 2.455, 1.473], [5.289, 8.995, 4.857], [6.293, 3.221, 10.596], [3.991, 3.099, 5.266]], "O": [[8.927, 7.224, 2.386], [8.209, 3.735, 7.824], [6.807, 9.877, 9.681], [7.871, 2.225, 3.63], [3.632, 10.594, 1.506], [9.454, 7.86, 7.81], [5.426, 1.079, 3.964], [10.811, 3.532, 10.682], [9.105, 1.991, 9.394], [6.618, 2.051, 5.958], [6.926, 8.589, 7.024], [10.057, 0.973, 3.722], [8.713, 9.694, 1.329], [2.0, 1.789, 1.052], [3.535, 0.383, 5.734], [9.284, 10.299, 9.264], [2.87, 1.419, 3.429], [4.957, 10.016, 7.835], [10.574, 6.72, 4.104], [0.773, 6.613, 6.947], [6.609, 0.68, 1.162], [2.834, 9.062, 3.496], [10.063, 0.783, 6.476], [10.802, 3.227, 7.749], [8.572, 3.558, 1.166], [1.663, 10.5, 7.377], [0.536, 8.744, 9.14]], "Si": [[3.482, 6.374, 1.997], [9.516, 2.524, 3.796], [3.334, 1.325, 1.872], [10.723, 2.288, 6.456], [6.928, 1.232, 4.586], [8.382, 8.078, 1.143], [3.995, 1.558, 4.56], [4.11, 0.085, 9.002], [5.888, 6.876, 0.316], [9.409, 7.805, 3.894], [5.705, 1.814, 0.474], [0.979, 0.613, 0.673], [9.755, 8.742, 9.22], [2.482, 3.783, 5.841], [10.227, 6.312, 7.75], [1.502, 10.045, 8.959], [3.013, 5.066, 8.819], [8.395, 6.306, 9.671], [3.434, 7.926, 10.126], [7.336, 4.182, 0.427], [2.587, 9.332, 1.912], [6.905, 9.068, 5.308], [10.111, 2.928, 1.13], [2.426, 1.022, 6.872], [3.803, 8.061, 4.415], [8.561, 4.232, 6.228], [6.776, 4.692, 7.811], [4.429, 2.676, 8.977], [9.958, 0.787, 9.994]], "Sr": [[7.356, 0.969, 8.051], [6.397, 6.219, 3.465]]}}, "structure_relaxed_by_dft": {"cubic_cell_side_angstrom": 10.84, "positions_angstrom": {"Al": [[6.081, 8.725, 8.643], [5.568, 3.405, 6.1], [2.558, 6.805, 7.13], [9.554, 10.655, 5.033], [1.263, 4.379, 3.004], [7.97, 7.074, 6.685], [10.158, 10.376, 2.396], [6.916, 9.951, 0.608], [9.947, 3.639, 9.148], [4.231, 9.565, 6.256], [0.241, 5.76, 5.386], [3.841, 4.134, 0.847]], "N": [[9.428, 5.694, 6.38], [7.664, 10.596, 5.098], [7.28, 6.254, 8.299], [1.497, 4.636, 4.786], [3.05, 9.637, 9.565], [2.74, 6.718, 9.047], [6.666, 8.158, 1.196], [9.847, 5.533, 9.168], [9.607, 3.139, 5.389], [10.551, 3.361, 2.708], [7.362, 5.809, 0.091], [3.415, 1.458, 8.157], [1.579, 2.226, 6.081], [10.125, 1.149, 0.896], [3.025, 7.887, 1.008], [5.048, 1.229, 9.844], [1.026, 10.052, 1.6], [8.939, 7.805, 10.349], [2.479, 4.974, 1.82], [5.122, 7.673, 9.816], [4.025, 6.69, 3.547], [5.495, 3.578, 7.949], [0.796, 0.498, 9.809], [3.216, 8.071, 6.061], [3.493, 3.866, 9.85], [6.909, 4.749, 5.975], [2.834, 4.874, 7.17], [7.98, 7.726, 4.921], [4.886, 5.758, 1.122], [10.019, 9.327, 3.902], [4.478, 2.473, 1.496], [5.297, 8.983, 4.845], [6.292, 3.198, 10.59], [3.994, 3.078, 5.282]], "O": [[8.911, 7.215, 2.378], [8.223, 3.736, 7.835], [6.805, 9.9, 9.7], [7.863, 2.221, 3.637], [3.625, 10.607, 1.507], [9.454, 7.863, 7.802], [5.424, 1.064, 3.955], [10.819, 3.542, 10.686], [9.12, 2.007, 9.386], [6.605, 1.992, 5.971], [6.93, 8.598, 7.024], [10.049, 0.956, 3.707], [8.71, 9.696, 1.338], [1.982, 1.798, 1.074], [3.548, 0.369, 5.741], [9.289, 10.31, 9.25], [2.856, 1.41, 3.447], [4.96, 10.026, 7.841], [10.563, 6.673, 4.075], [0.785, 6.63, 6.938], [6.596, 0.684, 1.196], [2.822, 9.068, 3.496], [10.077, 0.768, 6.467], [10.814, 3.226, 7.736], [8.567, 3.576, 1.154], [1.666, 10.499, 7.381], [0.534, 8.746, 9.141]], "Si": [[3.469, 6.388, 1.986], [9.514, 2.509, 3.791], [3.322, 1.337, 1.888], [10.734, 2.277, 6.448], [6.929, 1.205, 4.581], [8.376, 8.076, 1.137], [3.997, 1.54, 4.567], [4.107, 0.091, 9.011], [5.879, 6.883, 0.305], [9.419, 7.79, 3.882], [5.694, 1.817, 0.502], [0.971, 0.616, 0.677], [9.753, 8.749, 9.216], [2.488, 3.781, 5.843], [10.243, 6.314, 7.746], [1.501, 10.048, 8.961], [3.008, 5.069, 8.826], [8.399, 6.311, 9.655], [3.436, 7.935, 10.119], [7.312, 4.19, 0.428], [2.581, 9.339, 1.908], [6.912, 9.061, 5.297], [10.099, 2.937, 1.125], [2.429, 1.02, 6.873], [3.795, 8.068, 4.41], [8.576, 4.222, 6.23], [6.778, 4.687, 7.804], [4.427, 2.684, 8.992], [9.961, 0.796, 9.989]], "Sr": [[7.324, 1.017, 8.111], [6.381, 6.251, 3.479]]}}, "run_times": ["melt and quench on the learned potential PET-MAD-S 1.6 (with VASP's single points, to correct its pressure), 6 runs (103 to 104 atoms): 7,622 to 8,171 s each on 4 vCPUs (AMD EPYC).", "r²SCAN+rVV10 relaxation in VASP, 6 runs (103 to 104 atoms): 220 to 511 s each on 16 vCPUs (AMD EPYC, Intel Xeon).", "r²SCAN response to a field in VASP, 4 runs (103 to 104 atoms): 486 to 1,069 s each on 16 vCPUs (AMD EPYC, Intel Xeon).", "r²SCAN+rVV10 force constants in VASP, 4 runs (103 to 104 atoms): 587 to 1,025 s each on 16 vCPUs (AMD EPYC, Intel Xeon).", "r²SCAN+rVV10 elastic constants in VASP, 6 runs (103 to 104 atoms): 583 to 1,051 s each on 16 vCPUs (AMD EPYC, Intel Xeon).", "HSE06 levels in VASP, 4 runs (103 to 104 atoms): 94 to 164 s each on 16 vCPUs (AMD EPYC, Intel Xeon).", "r²SCAN optical spectrum in VASP, 4 runs (103 to 104 atoms): 322 to 1,083 s each on 16 vCPUs (AMD EPYC, Intel Xeon)."]}